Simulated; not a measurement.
{"fragment": "CH2CHO", "formula": "C2H3O", "face": "Mo(110)", "about": "Part of a network of reactions for the thermal atomic layer deposition of Mo on itself. The slab was cut from the crystal at rev-vdW-DF2's lattice (a = 3.149 Å), and is 6.7 Å thick, with its lowest 50% of atoms held. In rev-vdW-DF2's tests of this slab with Cl, CO and an adatom, a finer k-mesh than the energies' moved an energy of adsorption by up to 0.03 eV (1.5%), a wider cell (where the site was the same) by 0.02 eV (0.8%), and more held layers by 0.02 eV (0.9%), where the percentages are of those energies' mean size. ", "method": "Plane-wave PAW DFT. rev-vdW-DF2 made the structures and vibrations, from starts that learned potentials proposed, and r²SCAN+rVV10, optB88-vdW and RPBE are single points on those structures. optB88-vdW is close kin to rev-vdW-DF2, so their agreement shows little, and RPBE has no dispersion, so it binds large fragments too weakly. A star marks what is adsorbed. Each fragment is alone in its cell on a clean face, where a film that grows is crowded and rough. Energies are electronic, with no zero-point energy unless they say so. The slab is Mo64, with its lowest 32 atoms held, in a cell of 1.12 nm² by 22.5 Å, with a dipole correction. Its k-mesh is 2×2 shifted for structures and 3×3 for energies, which are extrapolated from a Gaussian smearing of 0.2 eV. Each energy had a search for lower electronic states. rev-vdW-DF2's also tested for a magnet, and the other methods have spin only where it found one. Free molecules and solids were relaxed in rev-vdW-DF2 too, in cells and meshes of their own, and each method has one cutoff for them and the slab. Atoms count as bonded within 1.22 times the sum of their covalent radii plus 0.1 Å, and hollows of different stacking aren't told apart. Wavenumbers are with the slab held still, so by the reduced mass the stretch of a bond to one of its atoms is too low, by up to about half where that atom is much the lighter.", "search": "The learned potential PET-MAD relaxed 112 starts, which were made by docking it at random sites. It then tried 64 changes to the lowest. Another learned potential relaxed 144 more starts. DFT relaxed 5 of the proposed structures.", "known_errors": ["Against 9 binding energies of H, O and small molecules on Ru, Rh and Ir, derived from measurements, the mean absolute error was 0.33 eV (29% of the mean size) in rev-vdW-DF2, 0.49 (43%) in r²SCAN+rVV10, 0.33 (29%) in optB88-vdW and 0.29 (25%) in RPBE. In rev-vdW-DF2, all of them were too strong. RPBE's error is mostly that of NH₃ and two alkanes, which it binds too weakly or not at all. In rev-vdW-DF2, 7 differences between them of over 0.2 eV (0.61 on average) were 25% off, and 100% had the right sign. So rev-vdW-DF2 missed our pass mark (0.2 eV and 25%, with differences under 50% off and 85% right in sign). Trends between faces are barely tested. No measured case had a halogen, a precursor or a large ligand, or was on Mo or a compound.", "A random 75 early fragments were searched again, about three times as hard and from another seed. In rev-vdW-DF2 that found a state over 0.1 eV lower (3% of a mean formation energy) in 6 of them, by at most 0.8 eV. The larger ones among them had had about 50 to 65 starts on PET-MAD, where later ones have 112."], "formation_energy_eV": {"reaction": "2 CH4(g) + H2O(g) → CH2CHO* + 3.5 H2(g)", "rev-vdW-DF2": 0.61, "r²SCAN+rVV10": 0.73, "optB88-vdW": 0.6, "RPBE": 1.81, "range": "1.21 eV, 129% of their mean size (0.13 eV without RPBE)", "signs": "agree"}, "in_rev-vdW-DF2": {"bonded": "C to 2 Mo (×2); H to 1 Mo; O to 2 Mo", "bonds_to_the_slab_Å": {"C1–Mo(s)": [2.29, 2.42], "H3–Mo(s)": [2.15], "C4–Mo(s)": [2.35, 2.65], "O6–Mo(s)": [2.12, 2.2]}, "own_bonds_Å": {"C1–H2": 1.1, "C1–H3": 1.14, "C1–C4": 1.45, "C4–H5": 1.09, "C4–O6": 1.39}, "bader_charge_e": -1.04, "bader_charges_e": {"C1": -0.35, "H2": 0.04, "H3": -0.0, "C4": 0.32, "H5": 0.06, "O6": -1.1}, "work_function_eV": {"clean": 4.84, "with_it": 4.52}, "d_band_centre_of_the_bonded_atoms_when_clean_eV": -0.21, "largest_move_of_a_slab_atom_Å": 0.12, "wavenumbers_cm-1": "120 198 241 300 387 457 511 646 761 907 1005 1070 1127 1301 1325 2556 3018 3034", "poses_and_their_eV_above_it_on_the_structures_mesh": [["C to 2 Mo (×2); H to 1 Mo; O to 2 Mo", 0.0], ["C to 2 Mo; C to 1 Mo; O to 2 Mo", 0.15], ["C to 2 Mo (×2); H to 1 Mo; O to 2 Mo", 0.17], ["C to 3 Mo; H to 1 Mo; C to 1 Mo; O to 2 Mo", 0.23]], "structure_Å": "C1 0.00 0.00 1.94; H2 0.77 0.43 2.59; H3 -0.04 -1.13 2.09; C4 -1.30 0.63 2.04; H5 -1.49 1.39 2.79; O6 -2.43 -0.11 1.71; Mo(s) 0.66 -1.40 0.08; Mo(s) -0.27 1.19 0.00; Mo(s) -3.06 1.13 0.11; Mo(s) -2.11 -1.48 0.02"}, "run_times": ["a search for a fragment's poses with the learned potential PET-MAD (70 atoms): 243 s on 16 vCPUs (AMD EPYC).", "relaxations with a learned potential, and not DFT (70 atoms): 10 s on one shared H100.", "rev-vdW-DF2 relaxation of a slab, 6 runs (64 to 70 atoms): 29 to 130 s each on 16 vCPUs (AMD EPYC).", "rev-vdW-DF2 single point on a slab, with a search for lower electronic states, 3 runs (64 to 70 atoms): 19 to 387 s each on 16 vCPUs (AMD EPYC).", "r²SCAN+rVV10 single point on a slab, with a search for lower electronic states, 2 runs (64 to 70 atoms): 123 to 222 s each on 16 vCPUs (AMD EPYC).", "optB88-vdW single point on a slab, with a search for lower electronic states, 2 runs (64 to 70 atoms): 37 to 66 s each on 16 vCPUs (AMD EPYC).", "RPBE single point on a slab, with a search for lower electronic states, 2 runs (64 to 70 atoms): 32 to 45 s each on 16 vCPUs (AMD EPYC).", "rev-vdW-DF2 force constants of an adsorbate by finite differences in the DFT code (70 atoms): 614 s on 16 vCPUs (AMD EPYC)."]}